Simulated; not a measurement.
{"formula": "Ba2YWO6", "space_group": "C2/m", "property": "dielectric response", "method": {"name": "r²SCAN+U (U = 3 eV on W) finite displacements for the vibrations and the Born charges, by forces and Berry phases, and HSE06 perturbation theory for the electronic permittivity, at 0 K, in its magnetic order and averaged over that order's domains", "program": "dft", "known_error": "In our tests of this method on magnetic insulators in which HSE06 gave a value, most of them with a U, the electronic permittivity was typically 5% from the measured one (12 crystals, whose mean errors reached 10%), and the static one typically 7% (15, many measured at room temperature, whose mean errors reached 21%), but no tested crystal had a moment on a 4d or 5d metal."}, "notes": ["Perturbation theory here doesn't take r²SCAN with spin, so the electronic permittivity is HSE06's, on the same structure.", "The indices and the reflectance, at normal incidence, hold well below the gap and above the vibrations, and the polarisability is by Clausius and Mossotti's relation. A single permittivity is a mean over directions, and the single index and the reflectance follow from the mean electronic permittivity. The principal indices are listed lowest first, and the birefringence is their spread.", "Tensors have x along a and y in the plane of a and b, and a Born tensor is that of the atom at its site's listed position, with a row for each direction of the field. An element's sites are numbered in the structure's order.", "The listed frequencies are harmonic, at Γ and transverse, with each degenerate set given once. Stability away from Γ wasn't calculated.", "The values leave out spin–orbit coupling.", "The remaining notes are on the crystal's structure and ground state.", "The gap in r²SCAN+U may be too narrow, but a U on Mo or W can also open a gap in a crystal that is really a metal.", "The magnetic orders were compared without spin–orbit coupling, which is strong on W, and can change which is lowest.", "r²SCAN+U can choose the wrong magnetic order, or give one to a crystal that really has none.", "A U can give moments to a compound with one d electron that really has none, as it does the metal SrVO₃, and VO₂, whose ions really pair."], "caution": "Some of these results are doubtful; see the notes after them.", "values": {"static_permittivity": 29.7, "electronic_permittivity": 4.53, "ionic_permittivity": 25.1, "refractive_index": 2.13, "principal_refractive_indices": [2.074, 2.151, 2.162], "birefringence": 0.088, "reflectance_below_the_gap": 0.13, "electronic_polarisability_Å3_per_formula_unit": 19.3, "static_permittivity_tensor": [[26.5, 0, 0.7], [0, 25.8, 0], [0.7, 0, 36.6]], "electronic_permittivity_tensor": [[4.63, 0, 0], [0, 4.67, 0], [0, 0, 4.3]], "born_charges_e": [{"site": "Ba", "mean": 2.74, "tensor": [[2.67, 0, -0.03], [0, 2.74, 0], [0.01, 0, 2.82]]}, {"site": "Y", "mean": 4.74, "tensor": [[4.78, 0, 0.18], [0, 4.8, 0], [-0.1, 0, 4.64]]}, {"site": "W", "mean": 6.15, "tensor": [[5.75, 0, 0.12], [0, 5.71, 0], [0.12, 0, 6.98]]}, {"site": "O1", "mean": -2.7, "tensor": [[-1.79, 0, -0.04], [0, -4.34, 0], [-0.02, 0, -1.97]]}, {"site": "O2", "mean": -2.79, "tensor": [[-1.83, 0, -0.15], [0, -1.85, 0], [-0.15, 0, -4.68]]}, {"site": "O3", "mean": -2.7, "tensor": [[-4.32, 0, 0.08], [0, -1.8, 0], [0.14, 0, -1.98]]}], "infrared_active_frequencies_cm-1": [95, 108, 113, 197, 206, 208, 209, 242, 242, 277, 295, 297, 520, 521, 575], "permittivity_that_each_adds": [5.56, 3.18, 2.92, 1.68, 2.28, 0.45, 4.02, 0.32, 0.13, 0.45, 1.13, 1.09, 0.64, 0.64, 0.64], "other_optical_frequencies_cm-1": [18, 68, 89, 99, 102, 105, 301, 310, 333, 579, 595, 818], "highest_polar_longitudinal_frequency_cm-1": 748}, "structure": {"cell": {"a": 8.467, "b": 8.5, "c": 5.923, "beta": 135.49}, "sites": [["Ba", "4g", 0, 0.2512, 0], ["Y", "2c", 0, 0, 0.5], ["W", "2d", 0, 0.5, 0.5], ["O", "4h", 0, 0.2623, 0.5], ["O", "4i", 0.2496, 0, 0.04], ["O", "4i", 0.2832, 0, 0.5416]], "relaxed_in": "r²SCAN+U (U = 3 eV on W)", "starting_structure": "a calculated one from the Alexandria database"}, "ground_state": {"method": "r²SCAN+U", "program": "dft", "energy_above_hull_meV_per_atom": 0, "magnetic_order": "antiferromagnetic"}, "notes_on_the_results": {"notes": ["Of the 25.1 that the ions add to the mean permittivity, 5.56 comes from the vibration at 95 cm⁻¹ (kinetic energy 55% Ba, 21% O and 20% W), 4.02 from that at 209 cm⁻¹ (48% Y and 46% O) and 3.18 from that at 108 cm⁻¹ (56% Ba, 21% W and 18% O). The polar vibrations' mean frequency, weighted by what each adds and taken over inverse squares, is 135 cm⁻¹.", "The lowest optical vibration's kinetic energy is 96% O, and the highest one's 100% O.", "The lowest frequency is too near zero to tell whether the crystal would distort, since for such a vibration a real one under 20 cm⁻¹ can't be told from an imaginary one.", "Where the gap without exact exchange is narrow or closed, as it is here, HSE06's electronic permittivity can be far off.", "The structure's symmetry forbids piezoelectricity.", "For comparison, the crystal was relaxed again and calculated wholly in PBEsol, with a U of 6.2 eV on W. Its volume there is 1.8% smaller. Its gap on the k-mesh is then 1.52 eV. That gives a mean electronic permittivity of 4.84 and a static one of 29.9, with the lowest vibration at 16 cm⁻¹. That relaxation, and any run in PBEsol with phonons or Berry phases, count in this record's times, but not in its values.", "The remaining notes are on the crystal's structure and ground state.", "The lowest calculated mixture of competing phases rests on the fitted energy of W, with which that metal's compounds are usually off by 0.1 eV for each of its atoms, and seldom by over 0.3. Alloys and other metal-rich compounds of W are left out in r²SCAN+U, and one of them might lower the mixture."]}, "run_times": {"this_property": ["r²SCAN+U finite-difference Γ-point phonons with their ground state (20 atoms, 72 k-points, spin-polarised): 25 min on 16 vCPUs (AMD EPYC).", "r²SCAN+U single point with Berry-phase polarisation, 31 runs (20 atoms, 245 k-points, spin-polarised): 40 s to 2.6 min each on 16 vCPUs, summing to 43 min.", "HSE06 single point (20 atoms, 36 k-points, spin-polarised): 33 min on 16 vCPUs (AMD EPYC).", "HSE06 DFPT permittivity and Born charges with their ground state (20 atoms, 36 k-points, spin-polarised): 72 min on 32 vCPUs (AMD EPYC).", "PBEsol+U single point, 4 runs (20 atoms, spin-polarised): from 13 s (24 k-points, light settings) to 23 s (36 k-points) on 4 vCPUs (AMD EPYC), summing to 68 s.", "PBEsol+U search for the lowest filling of the orbitals, 2 runs (20 atoms, 8 k-points, spin-polarised, light settings): 7 to 76 s each on 4 vCPUs (AMD EPYC).", "PBEsol+U relaxation, 2 runs (20 atoms, spin-polarised): 23 s (150 k-points, 2 steps) and 31 s (36 k-points, 9 steps) on 16 vCPUs (AMD EPYC).", "PBEsol+U single point with band energies, 2 runs (20 atoms, 150 k-points, spin-polarised): 37 s (bands at 60 k-points) and 57 s (bands at 132 k-points) on 16 vCPUs (AMD EPYC).", "PBEsol+U DFPT Γ-point phonons, permittivity and Born charges with their ground state (20 atoms, 60 k-points, further k-points of its own for the field's response, spin-polarised): 4.8 min on 16 vCPUs (AMD EPYC).", "Together these used 67 vCPU-hours."]}}